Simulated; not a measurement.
{"property": "capture of carriers at a defect's level", "host": "α-quartz SiO₂", "formula": "SiO2", "space_group": "P3_221", "defect": "C on a site of O next to N on a site of O", "symbol": "C_O–N_O", "level": "(0/-1)", "method": "Every value is calculated by DFT, and not measured, in our plane-wave PAW DFT code. Each is under its method's name: the screened hybrid HSE06; DD-r²SCAN, which is r²SCAN with a share of 1/ε∞ = 0.417 of unscreened exact exchange; the middle-range hybrid HISS; or plain r²SCAN, whose gap is too narrow. The cell has 144 sites, on r²SCAN's lattice, with one mean-value k-point and smooth cutoffs centred on 510 eV (HSE06 and HISS) and 540 eV (DD-r²SCAN and r²SCAN). Each charge's start came from a search of many sites, shapes and spins in r²SCAN and HSE06, on an earlier build. HSE06 relaxed those starts. To find two states that a downhill path joins, one charge's structure is then given the other charge and relaxed. Each method relaxed both states at those spins, and followed each along the line through the minima, with closed shells kept unpolarised. Lower electronic states were searched for at both minima's structures, and not at the other points. The points take a looser SCF tolerance than the default, which moved a test's energy by under 0.2 meV. Where the carrier leaves its orbital on the defect, the difference of the two curves is extended as a straight line. Levels have Kumagai and Oba's correction (Phys. Rev. B 89, 195205), and count from that method's own band edges. The ions beyond the cell are added, as a second vibration that a point charge displaces, to the relaxation energies, Huang–Rhys factors, light, barriers and cross-sections. Cross-sections follow Alkauskas, Yan and Van de Walle (Phys. Rev. B 90, 075202), on each method's anharmonic curves. All take HSE06's electron–phonon coupling with the bands within 26 meV of the edge, uncorrected for the cell's charge, and a point charge's Sommerfeld factor at HSE06's harmonic mean mass. That analysis is by our own code. There is no spin–orbit coupling, dispersion term, vibrational entropy or narrowing of the gap by vibrations.", "lab_check": {"result": "This kind missed most of the marks that were set before it was compared with measurements. Only its levels passed. The figures are HSE06's, mostly for Si, Ge and GaN, and no gate oxide or silicon nitride was checked.", "levels": "Passed in HSE06 and DD-r²SCAN, and missed in the other two. 55 of 57 were found, and missed by 0.13 eV on average (10% of the gap), and by up to 0.67. DD-r²SCAN's missed by 0.13, HISS's by 0.18 and r²SCAN's by 0.28. Differences within a host missed by 0.14 eV, which is 90% of their mean size, though those over 0.2 eV had the right sign in 93% of pairs. The only three in oxides (Ga₂O₃ and ZnO) were all about 0.4 eV too shallow (34 to 71% of their depth). HSE06's gaps of GaN and AlN are 8% too narrow, and the other hybrids' 5 to 16% too wide. Oxides' gaps may be further off.", "relaxation_energies": "Missed. 20 were too large by 0.17 eV on average (53% of the measured mean), as an offset and not a factor, and the other hybrids' were larger still. In GaN about 0.07 eV of that comes from how the measured ones are defined. Changes within a host were good to 28%, and those over 0.1 eV had the right sign in 96% of pairs. Ten phonon energies were 37% too low, largely as they leave out the ions beyond the cell.", "light": "Missed. All 16 energies were too low, by 0.45 eV on average (17%; DD-r²SCAN's missed by 12% and HISS's by 11%) and by up to 1.3 in ZnO, though changes over 0.2 eV within a host all had the right sign. Ten widths in GaN were within 11% on average, but their order was unreliable.", "cross_sections": "Missed badly. 30 of 44 got a value. The 16 that release under three times their relaxation energy were off by a median factor of 10, and by up to 10⁵. The other 14 were off by a median factor of about 6,000, and by up to 10¹⁰ or more, nearly all too low, as were all 7 at attractive centres.", "barriers": "Missed. The cross-sections' own had a value for only 11, which missed by 0.02 eV on average, or as much as their size. Of the 16 classical barriers on the curves, 8 were under 0.1 eV, and the rest were 0.12 to 2.3 eV. So a high barrier or a small cross-section here doesn't show that the real capture is slow."}, "known_error": "A random sample, of 69 levels of 25 defects, was repeated in HSE06 in a cell about twice as large, at one k-point. In gaps over 2 eV the levels moved by 0.3% of the gap on average, the relaxation energies by 1.5% of their mean and the barriers by 5% of theirs. In narrower gaps those were 1.3%, 7% and 27%, the last mostly in a few cases. Cross-sections typically moved under twofold, but at worst by over 10⁵ (in Ge). By the later, fuller set of those repeats, about one in nine distances between the minima, and one in seven Huang–Rhys factors, moved by 10% or more. Searching 26 crossings in all coordinates changed their barriers by about 20% of their mean, and lowered 5 by over 0.1 eV. In a small cell, VASP's HSE06 repeated 172 sums of the two relaxation energies to 0.3% of their mean in the wider gaps, and to 0.5% in the narrower. In one more it ended in another electronic state, and was 55% higher. A barrier that rests on an extended curve is rough. Searching 61 defects again, with three times the random moves, found a lower state at 7 of their 183 stable charges (4%).", "definitions": "Q is the mass-weighted distance along the straight line from the higher charge's minimum (x = 0) to the lower's (x = 1). A charge's relaxation energy is its energy at the other's structure above its own minimum. Its phonon energy is from the cell's curvature along Q about that minimum, and its Huang–Rhys factor counts the phonons in its relaxation. A barrier on the curves is the least classical energy at which the two states meet, with the carrier at its band's edge. Tunnelling or a crossing off the line can make a real activation energy far lower, and a repulsive centre's field adds to it. Marcus's is (released − λ)²/4λ, for the mean relaxation energy λ, where the two are within twofold. A capture is inverted if it releases more than the final charge's relaxation energy. Light's energies are vertical ones, between the level and that band's edge. They're given where they lie in the gap and both charges keep the carrier on the defect, and don't show that it glows. A width is at half height, for a Gaussian. It takes one vibration along the line for all those in the cell, and so is narrower than they would give wherever soft and stiff ones both take part. A cross-section is for direct capture by many phonons alone, into one final structure, and is the coefficient over √(3kT/m), with the density-of-states mass. It leaves out capture through excited or hydrogen-like states, other vibrations, Auger capture and light, so a real one can be far larger. The carrier is taken to be in its band, though many oxides trap holes by themselves. A host's atom between the sites, with an empty site beside it, has sometimes just swung aside by about 1 Å, with its bonds whole. A small v is a vacancy.", "notes_with_values_in_HSE06_unless_they_name_another_method": ["Some of these results are doubtful; see the notes after them."], "band_gap_eV": {"HSE06": 7.82, "DD-r²SCAN": 10.58, "HISS": 8.97, "r²SCAN": 6.61}, "level_above_valence_band_eV": {"HSE06": 5.54, "DD-r²SCAN": 7.38, "HISS": 6.32, "r²SCAN": 4.71}, "distance_between_the_minima_u½Å": {"HSE06": 1.53, "DD-r²SCAN": 1.56, "HISS": 1.56, "r²SCAN": 1.56}, "longest_move_of_an_atom_Å": {"HSE06": 0.1, "DD-r²SCAN": 0.09, "HISS": 0.1, "r²SCAN": 0.11}, "part_of_each_relaxation_energy_from_ions_beyond_the_cell_eV": 0.33, "states": [{"charge": 0, "net_spin_μB": 1, "structure_in_HSE06": "One C lies between the sites, with 1 N at 1.45 Å and 2 Si at 1.86 to 1.87 Å. One N lies 0.57 Å from a 2-fold site of O, with 1 C at 1.45 Å and 2 Si at 1.75 to 1.77 Å. A 2-fold site of O is empty, 1.41 Å from the C and 2.83 Å from the N. Those two atoms are 1.45 Å apart.", "relaxation_energy_eV": {"HSE06": 1.21, "DD-r²SCAN": 1.26, "HISS": 1.25, "r²SCAN": 1.19}, "phonon_energy_meV": {"HSE06": 56, "DD-r²SCAN": 57, "HISS": 56, "r²SCAN": 55}, "Huang_Rhys_factor": {"HSE06": 18.0, "DD-r²SCAN": 19.0, "HISS": 19.0, "r²SCAN": 18.0}}, {"charge": -1, "net_spin_μB": 0, "structure_in_HSE06": "One C lies between the sites, with 1 N at 1.57 Å and 2 Si at 1.77 to 1.79 Å. One N lies 0.50 Å from a 2-fold site of O, with 1 C at 1.57 Å and 2 Si at 1.70 Å. A 2-fold site of O is empty, 1.34 Å from the C and 2.89 Å from the N. Those two atoms are 1.57 Å apart.", "relaxation_energy_eV": {"HSE06": 1.2, "DD-r²SCAN": 1.25, "HISS": 1.24, "r²SCAN": 1.18}, "phonon_energy_meV": {"HSE06": 56, "DD-r²SCAN": 57, "HISS": 56, "r²SCAN": 54}, "Huang_Rhys_factor": {"HSE06": 18.0, "DD-r²SCAN": 19.0, "HISS": 19.0, "r²SCAN": 18.0}}], "electron_capture": {"reaction": "C_O–N_O(0) + e⁻ → C_O–N_O(-1)", "centre": "neutral", "energy_released_eV": {"HSE06": 2.28, "DD-r²SCAN": 3.2, "HISS": 2.66, "r²SCAN": 1.9}, "Marcus's_barrier_eV": {"HSE06": 0.24, "DD-r²SCAN": 0.75, "HISS": 0.4, "r²SCAN": 0.11}, "emitted_light_eV": {"HSE06": 1.08, "DD-r²SCAN": 1.95, "HISS": 1.42, "r²SCAN": 0.71}, "its_width_at_0_K_eV": {"HSE06": 0.7, "DD-r²SCAN": 0.71, "HISS": 0.71}, "absorbed_light_that_frees_the_carrier_eV": {"HSE06": 3.49, "DD-r²SCAN": 4.46, "HISS": 3.91, "r²SCAN": 3.09}, "direct_multiphonon_cross_section_at_300_K_cm²": {"HSE06": 1.2e-20, "DD-r²SCAN": 4e-24, "HISS": 8.4e-22, "r²SCAN": 1.3e-19}, "its_range_among_the_hybrids_in_decades": 3.5, "in_HSE06": {"coupling_eV_per_u½Å": 0.0006, "coupling_taken_at": "C_O–N_O(-1)", "Sommerfeld_factor_at_300_K": 1.0, "coefficient_at_300_K_cm³_per_s": 1.9e-13, "cross_section_cm²": {"150 K": 1.1e-20, "450 K": 1.7e-20}, "its_activation_energy_near_300_K_eV": 0.01}}, "hole_capture": {"reaction": "C_O–N_O(-1) + h⁺ → C_O–N_O(0)", "centre": "attractive", "energy_released_eV": {"HSE06": 5.54, "DD-r²SCAN": 7.38, "HISS": 6.32, "r²SCAN": 4.71}, "barrier_on_the_curves_eV": {"HSE06": "over 2.5", "DD-r²SCAN": "over 2.5", "HISS": "over 2.5", "r²SCAN": "over 2.5"}, "Marcus's_barrier_eV": {"HSE06": "over 2.5", "DD-r²SCAN": "over 2.5", "HISS": "over 2.5", "r²SCAN": "over 2.5"}, "emitted_light_eV": {"HSE06": 4.33, "DD-r²SCAN": 6.12, "HISS": 5.07, "r²SCAN": 3.52}, "its_width_at_0_K_eV": {"HSE06": 0.71, "DD-r²SCAN": 0.72, "HISS": 0.72, "r²SCAN": 0.7}, "absorbed_light_that_frees_the_carrier_eV": {"HSE06": 6.74, "DD-r²SCAN": 8.63, "HISS": 7.56, "r²SCAN": 5.89}, "doubts_on_the_cross_section": "In HSE06 the capture releases over three times its relaxation energy, where one vibration gives far too little, and other routes usually take over. An attractive centre often captures much faster through its hydrogen-like states.", "direct_multiphonon_cross_section_at_300_K_cm²": {"HSE06": "under 1e-24", "DD-r²SCAN": "under 1e-24", "HISS": "under 1e-24", "r²SCAN": "under 1e-24"}, "in_HSE06": {"coupling_eV_per_u½Å": 0.015, "coupling_taken_at": "C_O–N_O(0)", "Sommerfeld_factor_at_300_K": 63.0}}, "agreement_between_methods": {"the_level_lies": {"in the gap's upper half": "HSE06, DD-r²SCAN, HISS and r²SCAN"}, "the_lower_barrier_on_the_curves_is": {"the electron's": "HSE06, DD-r²SCAN, HISS and r²SCAN"}, "the_electron's_capture_is": {"inverted": "HSE06, DD-r²SCAN, HISS and r²SCAN"}, "the_hole's_capture_is": {"inverted": "HSE06, DD-r²SCAN, HISS and r²SCAN"}, "range_of_λ_among_the_hybrids_as_percent_of_its_mean": 4}, "atoms_in_HSE06": {"orbital_that_takes_the_carrier": "By Löwdin's projections at x = 0.5 and one k-point, which can make like atoms differ, it has 62% on C1 (mostly p) and 15% on N1 (mostly p), and 0% on the half of the atoms that is furthest from the defect.", "bonds_and_near_distances_that_change_most_Å_from_0_to_-1": ["C1–N1 1.453 → 1.572", "Si3–C1 1.859 → 1.773", "Si4–C1 1.872 → 1.787", "Si2–N1 1.766 → 1.702", "Si1–N1 1.750 → 1.702", "Si4–O1 1.629 → 1.660"], "columns": "atom | place at x = 0, in Å from the defect's middle | move to x = 1, in Å | moments at x = 0 and 1, in μB | Bader charges likewise", "nearest_atoms": ["C1 | -0.01 -0.06 -0.13 | 0.05 0.09 0.02 | 0.53 0.00 | -1.15 -1.75", "N1 | -1.20 -0.48 0.59 | -0.06 0.02 0.04 | 0.18 0.00 | -1.87 -1.97", "Si1 | -0.65 -1.21 2.08 | 0.00 0.04 -0.04 | 0.03 0.00 | 3.30 3.30", "Si2 | -2.88 -0.68 0.08 | 0.02 -0.01 0.03 | 0.03 0.00 | 3.30 3.30", "Si3 | -0.14 1.10 -1.57 | 0.03 -0.02 0.06 | 0.07 0.00 | 3.24 3.21", "Si4 | 1.46 -1.11 0.36 | -0.06 0.06 -0.05 | 0.07 0.00 | 3.23 3.21", "O1 | 2.89 -0.53 0.88 | 0.00 -0.01 -0.03 | 0.00 0.00 | -1.67 -1.68", "O2 | -0.96 2.41 -1.08 | 0.00 0.05 -0.08 | 0.01 0.00 | -1.68 -1.68"]}, "curves_in_HSE06": {"columns": "x | Q in u½Å | the cell's energy in eV above its own minimum, of C_O–N_O(0) | of C_O–N_O(-1). Brackets mark a point that the curve leaves out, as one charge's electrons are changing their state there or before it, and a dash one that wasn't obtained.", "points": ["-1.70 | -2.60 | 2.605 | (5.866)", "-1.25 | -1.92 | 1.404 | 4.284", "-0.82 | -1.26 | 0.602 | 2.847", "-0.40 | -0.61 | 0.141 | 1.688", "0.00 | 0.00 | 0.000 | 0.867", "0.25 | 0.38 | 0.055 | 0.490", "0.50 | 0.76 | 0.219 | 0.218", "0.75 | 1.15 | 0.493 | 0.055", "1.00 | 1.53 | 0.876 | 0.000", "1.40 | 2.14 | 1.715 | 0.142", "1.82 | 2.79 | 2.901 | 0.602", "2.25 | 3.44 | 4.419 | 1.402", "2.70 | 4.13 | 6.338 | 2.602"]}, "host_crystal": {"primitive_cell_Å": ["4.9192 0.0000 0.0000", "-2.4596 4.2602 0.0000", "0.0000 0.0000 5.4160"], "supercell_matrix": [[-2, 1, 0], [-2, -3, 0], [2, 1, 2]], "nearest_image_Å": 13, "means_over_directions_in_r²SCAN": {"optical_permittivity": 2.4, "static_permittivity": 4.5, "mean_longitudinal_optical_phonon_meV": 124}, "masses_of_one_band_and_valley_in_HSE06": {"electron": {"density_of_states": 0.49, "harmonic_mean": 0.49}, "hole": {"density_of_states": 4.2, "harmonic_mean": 3.0}}}, "notes_on_the_results": {"notes_with_values_in_HSE06_unless_they_name_another_method": ["In C_O–N_O(0), C has left its site.", "This C_O–N_O(-1) lies 0.30 eV above the lowest that was found at that charge, and so is metastable. The level between the two charges' lowest states is at 5.25 eV from the valence band's edge.", "In C_O–N_O(-1), C has left its site.", "A level that involves a strongly relaxed state can depend on the cell. "]}, "run_times": ["HSE06 relaxation and search for lower electronic states in our DFT code, 4 runs (144 atoms): 16 to 26 s each on one H100.", "HSE06 in our DFT code: both charges' relaxations, the points of both curves, and the searches for lower electronic states (144 atoms): 120 s on one H100.", "HSE06 relaxation of the perfect supercell, and band edges in the primitive cell, in our DFT code (144 atoms): 15 s on one H200.", "HSE06 electron–phonon couplings with the band edges in our DFT code (144 atoms): 119 s on one H100.", "DD-r²SCAN in our DFT code: both charges' relaxations, the points of both curves, and the searches for lower electronic states (144 atoms): 178 s on one H100.", "DD-r²SCAN relaxation of the perfect supercell, and band edges in the primitive cell, in our DFT code (144 atoms): 14 s on one H200.", "HISS in our DFT code: both charges' relaxations, the points of both curves, and the searches for lower electronic states (144 atoms): 183 s on one H100.", "HISS relaxation of the perfect supercell, and band edges in the primitive cell, in our DFT code (144 atoms): 24 s on one H200.", "r²SCAN in our DFT code: both charges' relaxations, the points of both curves, and the searches for lower electronic states (144 atoms): 727 s on 32 vCPUs (Intel Xeon 6975P-C).", "r²SCAN relaxation of the perfect supercell, and band edges in the primitive cell, in our DFT code (144 atoms): 10 s on 32 vCPUs (AMD EPYC)."]}